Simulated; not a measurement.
{"film": "amorphous InGaZnO₄", "defect": "one added H", "method": "Plane-wave PAW DFT in VASP 6.6.1, with the potentials In_d, Ga_d_GW, Zn, O and H, at 450 eV, in a periodic amorphous cell of about 72 metal atoms, made self-consistent at the one k-point (¼, ¼, ¼). Each run begins with a rough one in PBEsol, which in a charged cell gives a BRMIX warning, as it starts from neutral atoms. Every run is a single point at a structure that r²SCAN relaxed in our DFT code, in a cell that a learned potential had quenched. A defect's structure is a minimum from a search about one site. It needn't be the lowest there, nor its charge the stable one. The cell has one defect for about 100 O, and a uniform background cancels any charge. Its O are matched to the perfect film's by the least movement, which also names any vacant site, and a distance from the defect is from the nearest of that site and its H. r²SCAN and LAK are meta-GGAs, and HSE06 is a screened hybrid. A quadrupole coupling, as NMR sees it, is C_Q = eQV_zz/h, where V_zz is the largest principal value in size of the electric field gradient at the nucleus, with the atoms at rest and no spin. η is that tensor's asymmetry, from 0 to 1, and near 1 the sign of C_Q means little. Q is 2.85783 for ²H, −25.58 for ¹⁷O, 772 for ¹¹⁵In, 107 for ⁷¹Ga and 122 for ⁶⁷Zn, in mb (Pyykkö, Mol. Phys. 116, 1328, 2018), the last good to 8%. The cores are frozen, so their polarisation is left out. The atoms described are any H, any hydroxyl's O, the nearest metal to any H on metal and, where electrons are trapped, the nearby metal or pair of metals whose spheres gain most s electrons in r²SCAN. Beside an H, those must also match the metals that hold the electrons in our DFT code. If that leaves no O or no metal, the most changed one is added, which is that within 4 Å whose 1s level the defect moves most, up or down. In, Ga and Zn count as bonded to O within 2.65, 2.35 and 2.5 Å, and to H within 2.45, 2.2 and 2.25, and H to O within 1.3.", "film's_making": "The film is modelled by 8 cubic, periodic and stoichiometric cells of 168 atoms, with no surface and no hydrogen of their own. A learned potential cooled each from a melt, at 10 K/ps from 1,900 to 700 K, at no pressure. r²SCAN relaxed the cells to zero pressure, though a cube keeps a shear stress of about 1 GPa, and aged them: it put a vacancy (neutral, and +2) or a proton at each O, or a hydride beside each metal atom, relaxed, undid that and relaxed again, and kept any form that was over 0.04 eV lower with no O–O or metal–metal bond. A wider search can still find lower ones. A sputtered or ALD film isn't made so, and its structure may differ.", "known_errors": "Against PySCF's r²SCAN with all electrons in 11 small molecules, the gradients at In, Ga and Zn were on average 10 to 12% too small with the usual potentials, and 2 to 4% with semicore ones, which free the next s and p shells. With either they were about 4% too small at O, and 3% too large at H. In four cells of amorphous InGaZnO₄, semicore potentials raised In's by 10%, Ga's by 9% and Zn's by 4%. No value here is corrected for that. In five defects' cells with the usual potentials, a cutoff of 600 eV or four k-points moved an element's in r²SCAN by under 1% on average. No larger cell was tried, and no second code has repeated a film.", "lab_check": "Against seven measured couplings of Zn, Ga and O in crystalline oxides and hydroxides, r²SCAN's median miss was 20%, which misses our bar of 15%, LAK's 20% and HSE06's 18%. r²SCAN's were 20 to 26% too small at three Ga, 43% at the one Zn, and up to 17% too large at three O. With semicore potentials, which we tried afterwards, its median miss was 18%. We found none at In or H, or in a film.", "series": "Quadrupole couplings: added H atoms in amorphous InGaZnO₄", "cell": {"name": "cell 6, site 119", "atoms_with_no_defect": "In24 Ga24 Zn24 O96", "side_Å": 12.75, "film's_density_g/cm³": 5.84}, "charge": "−1", "hydrogen_is": "H on metal", "atoms_within_4_Å_of_the_defect_or_described_below,_by_their_numbers_in_this_cell,_xyz_in_Å": "H 168: 0.00 0.00 0.00; Zn 58: 1.16 0.92 -0.81; In 3: -1.31 0.03 1.30; O 84: -0.31 1.86 -1.70; O 105: -0.01 -1.33 2.18; O 128: 1.01 2.34 0.77; O 164: 1.85 -0.63 -1.83; O 152: -2.36 -1.43 0.06; O 109: 0.30 -2.73 -0.52; O 167: -2.43 1.57 0.11; Ga 36: -1.34 -2.29 -1.18; Zn 68: -0.77 2.95 -0.03; O 163: -1.37 -1.02 -2.55; In 10: -2.22 0.99 -2.07; O 119: -1.14 1.63 2.75; Ga 32: 2.07 -2.45 -1.20; Zn 65: 0.49 -1.04 -3.33; In 7: 0.67 -3.15 1.49; O 140: 2.97 1.83 -1.10; Ga 25: 1.05 -0.91 3.60; O 102: -2.78 -0.90 2.73", "about_this_form": ["This form came from a search for H on metal, which usually isn't the lowest at this charge: in r²SCAN a hydroxyl beside a metal–metal bond is often lower.", "The film doesn't go back once this defect is undone, so its changes include a lasting rearrangement."], "nuclei": [{"nucleus": "²H of atom 168", "is": "an H on metal", "neighbours_(and_how_many_O_each_metal_has)": "Zn at 1.69 Å (4 O), In at 1.85 Å (5 O); nearest O at 2.54 and 2.55 Å", "C_Q_MHz": {"r²SCAN": 0.075, "LAK": 0.077, "HSE06": 0.077}, "η": {"r²SCAN": 0.14, "LAK": 0.15, "HSE06": 0.14}}, {"nucleus": "¹⁷O of atom 84", "is": "the most changed O within 4 Å", "neighbours_(and_how_many_O_each_metal_has)": "Zn at 1.95 Å (4 O), Ga at 1.96 Å (5 O), Zn at 2.05 Å (5 O), In at 2.13 Å (5 O)", "from_the_defect_Å": 2.54, "in_the_perfect_film": "Zn at 1.91 Å (4 O), Zn at 2.06 Å (5 O), In at 2.09 Å (5 O), In at 2.28 Å (6 O)", "moved_from_there_Å": 1.34, "in_the_perfect_film_in_r²SCAN": {"C_Q_MHz": -2.74, "η": 0.61}, "C_Q_MHz": {"r²SCAN": 2.0, "LAK": 1.89, "HSE06": 2.1}, "η": {"r²SCAN": 0.47, "LAK": 0.5, "HSE06": 0.51}}, {"nucleus": "⁶⁷Zn of atom 58", "is": "the nearest metal to an H on metal", "neighbours": "O at 1.95, 1.99, 2.05 and 2.13 Å; H at 1.69 Å; nearest metal Ga at 2.89 Å", "from_the_defect_Å": 1.69, "in_the_perfect_film": "O at 1.91, 1.94, 2.00 and 2.05 Å; nearest metal Ga at 2.84 Å", "moved_from_there_Å": 0.15, "in_the_perfect_film_in_r²SCAN": {"C_Q_MHz": 47.5, "η": 0.15}, "C_Q_MHz": {"r²SCAN": 15.8, "LAK": 16.4, "HSE06": 16.1}, "η": {"r²SCAN": 0.48, "LAK": 0.47, "HSE06": 0.49}}], "other_atoms_within_4_Å": {"columns": "the atom (and its neighbours), its distance from the defect in Å, C_Q in MHz in the perfect film in r²SCAN, the same here in r²SCAN, LAK and HSE06, and η here in r²SCAN", "rows": ["In 3 (5 O and 1 H, was 6 O) 1.85 180 98 98 101 0.25", "O 105 (In2Ga) 2.55 4.23 4.89 4.49 5.15 0.39", "O 128 (InGaZn2) 2.66 3.50 3.47 3.18 3.68 0.57", "O 164 (InGaZn2) 2.68 -1.06 1.48 1.52 1.59 0.36", "O 152 (InGa2) 2.76 3.89 3.94 3.66 4.14 0.77", "O 109 (InGa2) 2.80 5.50 5.83 5.44 6.03 0.27", "O 167 (In2GaZn) 2.90 -3.56 -2.56 -2.47 -2.59 0.39", "Ga 36 (4 O) 2.91 8.2 -7.3 -7.3 -7.5 0.97", "Zn 68 (5 O) 3.05 18.7 15.3 15.6 15.4 0.38", "O 163 (InGa2Zn) 3.07 -1.99 -2.44 -2.35 -2.54 0.63", "In 10 (5 O) 3.19 -239 -229 -228 -241 0.23", "O 119 (In3Zn) 3.39 -1.97 -1.75 -1.66 -1.82 0.95", "Ga 32 (5 O) 3.43 22.2 22.9 23.0 23.8 0.61", "Zn 65 (5 O) 3.52 13.1 12.3 12.7 12.6 0.58", "In 7 (5 O) 3.55 -222 248 244 261 0.51", "O 140 (InGa2Zn2) 3.66 1.46 1.99 1.93 2.12 0.18", "Ga 25 (4 O) 3.86 -18.4 -19.5 -19.4 -20.2 0.23", "O 102 (In2GaZn) 4.00 1.52 1.39 1.29 1.49 0.64"]}, "run_times": ["r²SCAN ground state, with core levels and field gradients, in VASP, 2 runs (168 to 169 atoms): 497 to 907 s each on 16 vCPUs (AMD EPYC, Intel Xeon).", "LAK ground state, with core levels and field gradients, in VASP (169 atoms): 882 s on 16 vCPUs (AMD EPYC).", "HSE06 ground state, with core levels and field gradients, in VASP (169 atoms): 2,446 s on 16 vCPUs (Intel Xeon)."]}